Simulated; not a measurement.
{"formula": "WCr2Pt8", "space_group": "Immm", "property": "Bader charges", "method": {"name": "r²SCAN, with Bader's analysis of the density", "program": "our DFT code", "known_error": "In our tests on over 100 crystals, our DFT code's and VASP's mean charges of an element differed by 0.01 e in the median, and by about 0.3 e at most, in perchlorates, where our DFT code's match a calculation with all the electrons."}, "notes": ["Sites are numbered by element in the order of the structure's list, and are given only where an element's atoms differ by 0.05 e or more.", "A Bader charge is not an oxidation state: in a salt it's usually smaller, and in an alloy it also counts how the atoms share the space.", "Our own script averages the atoms' charges, and gives any maximum of the density on a bond between two like atoms of a non-metal or metalloid to those atoms.", "Electrons between the atoms, as in an electride, count as an atom's unless the density has a maximum there.", "The values leave out spin–orbit coupling.", "The remaining notes are on the crystal's structure and ground state.", "r²SCAN puts the magnetic metals Cr, Fe and Co too low in energy beside many of their compounds, so one that has been made can seem unstable, most of all where that element is among its competing phases.", "r²SCAN can give a metal moments that are too large, or that the real one lacks, and can choose the wrong order."], "values": {"mean_charges_e": {"W": 1.48, "Cr": 1.16, "Pt": -0.47}, "charges_of_unlike_sites_e": {"Pt1": -0.51, "Pt2": -0.43, "Pt3": -0.48}, "mean_basin_volumes_Å3": {"W": 12.2, "Cr": 10.3, "Pt": 17.5}}, "structure": {"cell": {"a": 3.864, "b": 7.713, "c": 11.591}, "sites": [["W", "2a", 0, 0, 0], ["Cr", "4i", 0, 0, 0.34], ["Pt", "4h", 0, 0.2403, 0.5], ["Pt", "4j", 0.5, 0, 0.1637], ["Pt", "8l", 0, 0.2554, 0.1641]], "relaxed_in": "r²SCAN", "starting_structure": "a calculated one from the Alexandria database"}, "ground_state": {"method": "r²SCAN", "program": "our DFT code", "energy_above_hull_meV_per_atom": 74, "magnetic_order": "antiferromagnetic"}, "run_times": {"this_property": ["Our DFT code, r²SCAN single point with Bader charges (22 atoms, 270 k-points, spin-polarised): 73 s on 16 vCPUs (Intel Xeon)."]}}